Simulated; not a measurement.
{"formula": "TlMnGeSe3", "space_group": "P2_1/m", "property": "electric field gradients and quadrupole couplings", "method": {"name": "r²SCAN+rVV10", "program": "dft", "known_error": "In our tests on 74 crystals, none a known magnet or with a U, 83 quadrupole couplings lay typically 10% from the measured ones, but small ones can be far off, and in four salts with nearly degenerate d orbitals Fe's Mössbauer splittings were mostly 1.6 to 3 times too large."}, "notes": ["The gradients are for atoms at rest. Vzz is the tensor's principal value of largest size. A coupling is the size of eQVzz/h, for the isotope's tabulated quadrupole moment Q (Stone, IAEA, INDC(NDS)-0833, 2021). A site's number counts its element's sites in the structure's order.", "Spin–orbit coupling is left out, which can move the gradients at and beside Tl. In our tests it moved some heavy elements' by next to nothing, and Bi's in Bi₂Se₃ by over half.", "We haven't compared a gradient at Tl with measurement, so the known error doesn't cover it.", "The gradients are those of the magnetic state, whose order, uneven filling of the orbitals or slight distortion can give a site a gradient or an asymmetry that the structure's symmetry forbids. Where it makes a site's atoms differ, the largest is given. An NQR line leaves out the hyperfine field of that order, which would split it.", "The remaining notes are on the crystal's structure and ground state.", "Without a U, r²SCAN+rVV10 can turn an insulating sulfide or selenide with moments into a metal, as r²SCAN did GaV₄S₈ in our tests, though most such metals had no gap in HSE06 either.", "r²SCAN+rVV10 can give a metal moments that are too large, or that the real one lacks, and can choose the wrong order."], "caution": "Some of these results are doubtful; see the notes after them.", "values": {"sites": {"Tl": {"Vzz_1e21_V_per_m2": -7.15, "asymmetry": 0.12}, "Mn": {"Vzz_1e21_V_per_m2": 2.44, "asymmetry": 0.24, "Vzz_axis": "at 88° to its shortest bond (to Se)", "isotope": "55Mn", "quadrupole_coupling_size_MHz": 19.5, "highest_NQR_line_MHz": 5.78}, "Ge": {"Vzz_1e21_V_per_m2": -5.07, "asymmetry": 0.18, "isotope": "73Ge", "quadrupole_coupling_size_MHz": 24.0, "highest_NQR_line_MHz": 4.0}, "Se1": {"Vzz_1e21_V_per_m2": 18.2, "asymmetry": 0.03}, "Se2": {"Vzz_1e21_V_per_m2": -6.09, "asymmetry": 0.14}, "Se3": {"Vzz_1e21_V_per_m2": -22.1, "asymmetry": 0.16}}}, "structure": {"cell": {"a": 8.172, "b": 3.6, "c": 11.272, "beta": 112.69}, "sites": [["Tl", "2e", 0.2263, 0.25, 0.2662], ["Mn", "2e", 0.6065, 0.25, 0.1322], ["Ge", "2e", 0.1391, 0.25, 0.5547], ["Se", "2e", 0.1563, 0.25, 0.7754], ["Se", "2e", 0.6237, 0.25, 0.9071], ["Se", "2e", 0.6522, 0.25, 0.447]], "relaxed_in": "r²SCAN+rVV10", "starting_structure": "a calculated one from the Alexandria database"}, "ground_state": {"method": "r²SCAN+rVV10", "program": "dft", "energy_above_hull_meV_per_atom": 56, "magnetic_order": "antiferromagnetic"}, "notes_on_the_results": {"notes": ["By Löwdin's projections, Mn's d orbitals hold 5.39 electrons, and dxy + dx²−y² − (dxz + dyz)/2 − dz² is −0.05, with z along the axis of Vzz. These counts move charge from anions to cations, so they compare only between sites with like neighbours, and to about 0.03 electron. A positive imbalance makes Vzz more positive, but uneven p orbitals, which aren't counted, often outweigh it.", "At Tl, Ge, Se1, Se2 and Se3, a coarser mesh of k-points may change the gradient by up to a quarter, or by 0.04 × 10²¹ V/m² where it is small.", "The remaining notes are on the crystal's structure and ground state.", "The crystal's relaxation moved far from the starting structure."]}, "run_times": {"this_property": ["r²SCAN+rVV10 single point with electric field gradients, 2 runs (24 atoms, spin-polarised): 4.3 min (140 k-points) and 7.0 min (312 k-points) on 16 vCPUs (Intel Xeon).", "r²SCAN+rVV10 single point (24 atoms, 140 k-points, spin-polarised): 5.0 min on 16 vCPUs (Intel Xeon).", "Together these used 4.4 vCPU-hours."]}}